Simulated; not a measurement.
{"formula": "RuRh6Zn", "space_group": "P4/mmm", "property": "orbital make-up of the electronic states", "method": {"name": "r²SCAN, with Löwdin's projections of the states", "program": "our DFT code", "known_error": "In our tests on 61 crystals, our DFT code and VASP agreed within 0.05 eV on a centre and 1 point on a share nine times in ten, but another choice of orbitals often changes a share by 10 to 60% of itself, and typically moves a centre by 0.1 eV, or by 0.3 for an early metal's d and 0.7 for a metal's p."}, "notes": ["Our DFT code projects the states on free atoms' orbitals, made orthogonal by Löwdin's method, and our own script averages over energy, so counts and shares are approximate.", "A shell's centre is the mean energy of the middle 80% of its filled states, over all its element's atoms, and its marks are the means around their 10% and 90% points. Its count includes its share of the bonds, so a formally empty shell has one too.", "In our tests against measurement (in arXiv:1505.05245 and arXiv:2007.11150), r²SCAN put the d states of Zn and Cd 1.6 to 3.2 eV too high.", "Energies are from the Fermi level, and states are counted down to −12 eV, or −17 for Zn 3d. A shell may have gaps between its marks, so its centre is a mean and needn't be a level. Weight in a distant band can pull a mark far out, and the centre too.", "Densities of states are of both spins, and are converged to about 5%, except beside narrow peaks and in dips. Those at the Fermi level are averaged over about 0.1 eV, so beside a steep edge they take in its tail.", "The rest of the states lies in shells that aren't named, such as most elements' outer s, or in no orbital, as between the atoms. Most metals' empty p shells aren't projected on, so their neighbours' counts and shares take in part of that weight."], "structure": {"cell": {"a": 3.79, "c": 7.606}, "sites": [["Ru", "1a", 0, 0, 0], ["Rh", "1c", 0.5, 0.5, 0], ["Rh", "1d", 0.5, 0.5, 0.5], ["Rh", "4i", 0, 0.5, 0.2459], ["Zn", "1b", 0, 0, 0.5]], "relaxed_in": "r²SCAN", "starting_structure": "a calculated one from the Alexandria database"}, "values": {"filled_shells": {"Ru 4d": {"electrons_per_atom": 7.1, "centre_eV": -3.2, "lower_mark_eV": -5.5, "upper_mark_eV": -0.6}, "Rh 4d": {"electrons_per_atom": 8.2, "centre_eV": -2.91, "lower_mark_eV": -5.4, "upper_mark_eV": -0.6}, "Zn 3d": {"electrons_per_atom": 10.0, "centre_eV": -6.99, "lower_mark_eV": -7.1, "upper_mark_eV": -6.0}}, "states_at_the_fermi_level_per_eV_per_atom": 0.91, "mean_states_per_eV_per_atom_in_ranges_from_the_fermi_level": {"−1.5 to 0 eV": 1.28, "−0.3 to 0 eV": 1.13, "0 to 0.3 eV": 0.83, "0 to 1.5 eV": 0.92}, "shares_at_the_fermi_level_percent": {"Rh 4d": 75, "Ru 4d": 16, "the rest": 9}, "states_at_the_fermi_level_per_eV_per_atom_of_its_element": {"Ru 4d": 1.17, "Rh 4d": 0.91, "Zn 3d": 0.029}}, "ground_state": {"method": "r²SCAN", "program": "our DFT code", "energy_above_hull_meV_per_atom": 21, "magnetic_order": "none"}, "notes_on_the_results": {"notes": ["Within 1.5 eV of the Fermi level the density of states, per eV and atom and averaged over about 0.1 eV, is highest (1.64) at +0.75 eV. It stays above half of that from +0.38 to +1.03 eV. Within 1.5 eV of the Fermi level it is lowest (0.32) at the upper end of that range."]}, "run_times": {"this_property": ["Our DFT code, r²SCAN single point with density of states (8 atoms, 405 k-points, 2,601-point k-mesh for the density of states): 35 s on 4 vCPUs (AMD EPYC)."]}}